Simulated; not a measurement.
{"subject": "Diffusion of Nb in place of Al, with one Al vacancy, along the (211) twin boundary of CuAl2 (θ phase)", "series": ["Vacancies, alone or with a guest, diffusing along the (211) twin boundary of CuAl2 (θ phase), in which the moving element changes", "Diffusion of Nb in place of Al, with one Al vacancy, along grain boundaries of CuAl2 (θ phase), in which the boundary changes"], "method": "Plane-wave PAW r²SCAN, at a cutoff of 450 eV, with no spin–orbit coupling, zero-point energy, tunnelling or entropy. The periodic cell has 144 sites and one defect, 8.4 Å from its images. Its size is fixed, as are the atoms at its second boundary, 14.1 Å away. The perfect crystal's cell has 96 sites, and meshes that are about as dense. A learned potential proposed the defect's forms and the hops between them, some of several atoms at once, within about 4.5 Å of the boundary. An optimiser of ours then relaxed on r²SCAN's forces the forms that might be lowest, and the forms and saddles of the lowest routes, aiming at 0.03 eV/Å, on 5 k-points and with a Gaussian smearing of 0.25 eV. It passed by those of the host's hops that the potential, corrected by the case's DFT results, put about 0.3 eV or more under their route's top. Hops in which atoms pass from site to site in a ring round the cell, or that take an antisite about half its width from the rest of the defect, were left out. Each relaxed hop was traced from end to end, in steps that move no atom by more than about 1 Å, so a short one may have no points but its ends and its top. No frequencies were calculated. Each energy is a single point on 27 k-points, with a search for lower electronic states, extrapolated from a smearing of 0.15 eV. There the program solves a few k-points and interpolates to the rest, and the search's trials take a coarser mesh. The other methods are such single points on r²SCAN's deciding structures, on 27 k-points, scaled to their own volume of CuAl2: PBEsol (360 eV, lengths × 1.0011) and RPBE (360 eV, lengths × 1.0199). Lengths, charges and moments are r²SCAN's. A route is a chain of hops that carries Nb on without end, at least partly along the named direction, and its migration barrier is its highest point over that defect's lowest form. A guest and its vacancy or extra atom travel together, within about half the cell's width, so routes on which they part are left out. Of the host's atoms only Al was sent from site to site, so forms and routes with antisites weren't sought, though any that turned up count. They could raise or lower the barrier. Each migration barrier counts from the lowest state in its own cell, so where the boundary binds the mover it can have a higher one than the crystal and still carry more.", "known_errors": "In random cases without a gap, a second search, twice as hard and on another potential, changed the easiest direction's value by 0.03 eV on average (2% of the mean value), and by over 0.1 eV in 4 of 32, and the other direction's by 0.02 eV on average (1% of the mean value), and by over 0.1 eV in 3 of 32. In tests, mostly of metals' grain boundaries, a new search in a cell of about twice the area changed the easiest direction's value by 0.15 eV on average (8% of the mean value), and by over 0.1 eV in 7 of 12, and the other direction's by 0.13 eV on average (6% of the mean value), and by over 0.1 eV in 3 of 11. One ordered boundary or interface at 0 K isn't a real one, which is more disordered and has many routes. ", "lab_check": "Too few measurements could be compared to pass or fail our migration barriers in conducting compounds. The mean error of r²SCAN was 1.56 eV for 3 loosely measured activation energies of guests in films of TiN (205% of their size, with all of ours too high). Such measurements disagree widely, and a film may have open gaps between its grains.", "clean_boundary": {"method": "r²SCAN", "crystal": "θ phase", "disorientation_deg": 68.16, "energy_J_m2": 0.283, "excess_volume_A": -0.0, "work_of_separation_J_m2": 2.2, "roomiest_hole_radius_A": 2.11, "roomiest_hole_radius_in_the_bulk_A": 1.85, "repeat_in_coincidence_cells": 1, "found_by": "A search of 873 trials on interatomic potentials, ranked by the learned PET-MAD, varied the grains' slide, the boundary's number of atoms and its repeat, at the crystal's composition. r²SCAN relaxed the lowest candidates, and this is the lowest of those that ended soundly, or the simplest that ties with it."}, "doubts": ["At the boundary a lone Al vacancy's lowest form has antisites in r²SCAN. Those weren't sought systematically beside the guest, so the pair may be only metastable, and its values don't compare with that vacancy's."], "in_the_perfect_crystal": [{"defect": "Nb in place of Al, with one Al vacancy", "searched": {"PET-MAD": {"starts": 122, "forms": 32, "paths": 106}, "r²SCAN": {"forms": 6, "paths": 2, "further_tops_looked_at": 10}}, "forms": [{"form": "A", "Nb": {"neighbours_A": {"Al": [2.81, 2.82, 2.82, 2.82, 2.92, 2.92, 3.53, 3.53, 3.55, 3.55], "Cu": [3.18, 3.18, 3.18, 3.19, 3.19, 3.19, 3.19, 3.19]}, "next_atom_beyond_those_A": 4.42, "Voronoi_volume_A3": 19.4, "from_the_nearest_Al_site_A": 1.35, "Bader_charge_e": 0.59, "moment_muB": 0.0}, "emptiest_Al_site_before_it_was_emptied": {"neighbours_A": {"Cu": [2.56, 2.56, 2.56, 2.56], "Al": [2.7, 2.85, 2.85, 3.07, 3.07, 3.07, 3.07, 3.19, 3.19, 3.19, 3.19]}, "next_atom_beyond_those_A": 4.24, "Voronoi_volume_A3": 15.6}, "nearest_atom_to_that_site_now_A": 1.35, "Nb_to_that_A": 1.35, "over_the_lowest_form_eV": {"r²SCAN": 0.0}}, {"form": "B", "Nb": {"neighbours_A": {"Cu": [2.65, 2.66, 2.73, 2.74], "Al": [2.7, 2.87, 2.92, 2.92, 3.06, 3.06, 3.15, 3.15, 3.15, 3.15]}, "next_atom_beyond_those_A": 4.17, "Voronoi_volume_A3": 17.1, "from_the_nearest_Al_site_A": 0.12, "Bader_charge_e": 0.38, "moment_muB": 0.0}, "emptiest_Al_site_before_it_was_emptied": {"neighbours_A": {"Cu": [2.56, 2.56, 2.56, 2.56], "Al": [2.7, 2.85, 2.85, 3.07, 3.07, 3.07, 3.07, 3.19, 3.19, 3.19, 3.19]}, "next_atom_beyond_those_A": 4.24, "Voronoi_volume_A3": 15.6}, "nearest_atom_to_that_site_now_A": 2.58, "Nb_to_that_A": 2.79, "over_the_lowest_form_eV": {"r²SCAN": 1.04}}], "main_hops": [{"hop": 1, "between_forms": ["B", "B"], "atoms_that_move_A": [["Nb", 2.73]], "Nb_at_the_top": {"neighbours_A": {"Cu": [2.5, 2.5], "Al": [2.78, 2.79, 2.79, 2.79]}, "next_atom_beyond_those_A": 3.14, "Voronoi_volume_A3": 18.1, "Bader_charge_e": 0.56, "moment_muB": 0.0}, "top_over_its_two_ends_eV": {"r²SCAN": [0.73, 0.73]}, "top_over_the_lowest_form_eV": {"r²SCAN": 1.77}}], "lowest_route_in_any_direction": {"hops_in_a_repeat": 6, "repeat_A": 4.8, "highest_hop": 1, "migration_barrier_eV": {"r²SCAN": 1.77, "PBEsol": 1.59, "RPBE": 1.48}}}], "at_the_boundary": [{"defect": "Nb in place of Al, with one Al vacancy", "searched": {"PET-MAD": {"starts": 700, "forms": 320, "paths": 302}, "r²SCAN": {"forms": 14, "paths": 10, "further_tops_looked_at": 4}}, "forms": [{"form": "A", "Nb": {"height_A": 2.5, "neighbours_A": {"Al": [2.79, 2.82, 2.87, 2.87, 2.92, 2.94, 3.17, 3.25, 3.34], "Cu": [2.96, 2.98, 3.03, 3.03, 3.05, 3.14, 3.62]}, "next_atom_beyond_those_A": 4.06, "Voronoi_volume_A3": 18.4, "from_the_nearest_Al_site_A": 0.97, "Bader_charge_e": 0.6, "moment_muB": 0.0}, "emptiest_Al_site_before_it_was_emptied": {"height_A": 1.02, "neighbours_A": {"Cu": [2.46, 2.5, 2.55, 3.09], "Al": [2.7, 2.75, 2.9, 2.91, 2.98]}, "next_atom_beyond_those_A": 3.12, "Voronoi_volume_A3": 16.0}, "nearest_atom_to_that_site_now_A": 1.83, "Nb_to_that_A": 1.83, "over_the_lowest_form_eV": {"r²SCAN": 0.0}}, {"form": "B", "Nb": {"height_A": 2.54, "neighbours_A": {"Al": [2.77, 2.78, 2.83, 2.85, 2.91, 2.94, 3.29, 3.39, 3.43], "Cu": [3.08, 3.14, 3.15, 3.18, 3.18, 3.23, 3.24, 3.24]}, "next_atom_beyond_those_A": 3.59, "Voronoi_volume_A3": 18.8, "from_the_nearest_Al_site_A": 1.23, "moment_muB": 0.0}, "emptiest_Al_site_before_it_was_emptied": {"height_A": 3.68, "neighbours_A": {"Cu": [2.53, 2.53, 2.54, 2.56], "Al": [2.64, 2.81, 2.82, 3.04, 3.07, 3.08, 3.09, 3.1, 3.11, 3.25, 3.26]}, "next_atom_beyond_those_A": 4.22, "Voronoi_volume_A3": 15.2}, "nearest_atom_to_that_site_now_A": 1.42, "Nb_to_that_A": 1.42, "over_the_lowest_form_eV": {"r²SCAN": 0.04}}, {"form": "C", "Nb": {"height_A": 0.78, "neighbours_A": {"Al": [2.67, 2.78, 2.8, 2.83, 2.87, 2.88, 3.0], "Cu": [2.69, 2.78, 2.78, 2.87, 2.87, 3.03, 3.06]}, "next_atom_beyond_those_A": 3.41, "Voronoi_volume_A3": 15.7, "from_the_nearest_Al_site_A": 0.45, "Bader_charge_e": 0.46, "moment_muB": 0.0}, "emptiest_Al_site_before_it_was_emptied": {"height_A": 1.02, "neighbours_A": {"Cu": [2.45, 2.49, 2.52], "Al": [2.7, 2.73, 2.74, 2.8, 2.94, 2.98, 3.04, 3.07]}, "next_atom_beyond_those_A": 3.17, "Voronoi_volume_A3": 15.2}, "nearest_atom_to_that_site_now_A": 2.5, "Nb_to_that_A": 4.11, "over_the_lowest_form_eV": {"r²SCAN": 0.11}}, {"form": "D", "Nb": {"height_A": 1.3, "neighbours_A": {"Cu": [2.67, 2.69, 2.73], "Al": [2.76, 2.83, 2.87, 2.88, 2.93, 2.97, 2.99, 3.17, 3.2, 3.32]}, "next_atom_beyond_those_A": 3.61, "Voronoi_volume_A3": 17.7, "from_the_nearest_Al_site_A": 0.1, "moment_muB": 0.0}, "emptiest_Al_site_before_it_was_emptied": {"height_A": 0.72, "neighbours_A": {"Cu": [2.45, 2.52, 2.67, 2.71], "Al": [2.63, 2.74, 2.75, 2.83, 3.05, 3.06, 3.08, 3.2, 3.22]}, "next_atom_beyond_those_A": 3.81, "Voronoi_volume_A3": 15.4}, "nearest_atom_to_that_site_now_A": 2.26, "Nb_to_that_A": 2.77, "over_the_lowest_form_eV": {"r²SCAN": 0.94}}, {"form": "E", "Nb": {"height_A": 0.87, "neighbours_A": {"Cu": [2.58, 2.79, 2.93, 2.95], "Al": [2.68, 2.7, 2.74, 2.8, 2.88, 2.98, 3.1, 3.11]}, "next_atom_beyond_those_A": 3.88, "Voronoi_volume_A3": 17.7, "from_the_nearest_Al_site_A": 0.41, "Bader_charge_e": 0.0, "moment_muB": 0.0}, "emptiest_Al_site_before_it_was_emptied": {"height_A": 1.36, "neighbours_A": {"Cu": [2.51, 2.59, 2.6], "Al": [2.75, 2.83, 2.89, 2.91, 2.94, 3.04, 3.04, 3.06]}, "next_atom_beyond_those_A": 3.24, "Voronoi_volume_A3": 16.5}, "nearest_atom_to_that_site_now_A": 2.59, "Nb_to_that_A": 2.64, "over_the_lowest_form_eV": {"r²SCAN": 1.1}}], "main_hops": [{"hop": 1, "between_forms": ["one that isn't listed", "E"], "atoms_that_move_A": [["Al", 1.63]], "Al_at_the_top": {"height_A": 0.47, "neighbours_A": {"Cu": [2.42, 2.46, 2.64], "Nb": [2.7], "Al": [2.71, 2.78, 2.88, 3.06]}, "next_atom_beyond_those_A": 3.42, "Voronoi_volume_A3": 18.4, "moment_muB": 0.0}, "top_over_the_lowest_form_eV": {"r²SCAN": 1.35}}, {"hop": 2, "between_forms": ["one that isn't listed", "one that isn't listed"], "atoms_that_move_A": [["Al", 2.34]], "Al_at_the_top": {"height_A": 1.21, "neighbours_A": {"Cu": [2.38, 2.49, 2.97], "Al": [2.62, 2.76, 2.77, 2.9, 2.92]}, "next_atom_beyond_those_A": 3.33, "Voronoi_volume_A3": 18.4, "moment_muB": -0.0}, "top_over_the_lowest_form_eV": {"r²SCAN": 1.36}}, {"hop": 3, "between_forms": ["one that isn't listed", "one that isn't listed"], "atoms_that_move_A": [["Al", 2.23]], "Al_at_the_top": {"height_A": 1.26, "neighbours_A": {"Cu": [2.35, 2.37]}, "next_atom_beyond_those_A": 2.74, "Voronoi_volume_A3": 18.5, "Bader_charge_e": 1.17, "moment_muB": 0.0}, "top_over_the_lowest_form_eV": {"r²SCAN": 1.39}}, {"hop": 4, "between_forms": ["E", "D"], "atoms_that_move_A": [["Nb", 2.58]], "Nb_at_the_top": {"height_A": 0.97, "neighbours_A": {"Cu": [2.61, 2.81, 3.06, 3.07], "Al": [2.65, 2.84, 2.84, 2.86, 2.99, 3.04, 3.16]}, "next_atom_beyond_those_A": 3.47, "Voronoi_volume_A3": 18.7, "Bader_charge_e": 0.44, "moment_muB": 0.0}, "top_over_its_two_ends_eV": {"r²SCAN": [0.32, 0.48]}, "top_over_the_lowest_form_eV": {"r²SCAN": 1.42}}], "lowest_route_along_[01-1]": {"hops_in_a_repeat": 11, "repeat_A": {"[01-1]": 0.84, "normal to [01-1]": 4.8}, "highest_hop": 4, "migration_barrier_eV": {"r²SCAN": 1.42, "PBEsol": 1.36, "RPBE": 1.25}}, "lowest_route_along_the_normal_to_[01-1]": {"hops_in_a_repeat": 11, "repeat_A": {"[01-1]": 0.84, "normal to [01-1]": 4.8}, "highest_hop": 4, "migration_barrier_eV": {"r²SCAN": 1.42, "PBEsol": 1.36, "RPBE": 1.25}}}], "result": {"in the perfect crystal": {"migration_barrier_eV": {"r²SCAN": 1.77, "PBEsol": 1.59, "RPBE": 1.48}}, "along [01-1]": {"migration_barrier_eV": {"r²SCAN": 1.42, "PBEsol": 1.36, "RPBE": 1.25}}, "along the normal to [01-1]": {"migration_barrier_eV": {"r²SCAN": 1.42, "PBEsol": 1.36, "RPBE": 1.25}}, "segregation_energy_eV_negative_if_bound": {"r²SCAN": -0.25, "PBEsol": -0.32, "RPBE": -0.33}, "easiest_top_over_the_lowest_state_in_the_perfect_crystal_eV": {"r²SCAN": 1.17, "PBEsol": 1.03, "RPBE": 0.92}, "easiest_direction_less_the_perfect_crystal_eV": {"r²SCAN": -0.35, "PBEsol": -0.23, "RPBE": -0.23}, "agreement": "The methods agree on the sign. In r²SCAN, PBEsol and RPBE the migration barrier is lower along the boundary. They span 0.12 eV, or 34% of the largest.", "with_the_segregation_energy_counted": {"about": "That difference plus the segregation energy is the change in the activation energy of the flux that this defect carries, while it's dilute and in equilibrium with the perfect crystal. A strongly bound one soon fills its sites, and then gains less. Another defect may carry more.", "easiest_direction_less_the_perfect_crystal_eV": {"r²SCAN": -0.6, "PBEsol": -0.56, "RPBE": -0.56}, "agreement": "The methods agree on the sign. In r²SCAN, PBEsol and RPBE that flux has a lower activation energy along the boundary. They span 0.04 eV, or 7% of the largest."}, "log10_rates": {"about": "The common logarithm of (kT/h) exp(−E/kT), per second, with that migration barrier as E. The prefactor is assumed, and entropies and correlation are left out, so it may be off by a few powers of ten. It's for a defect that is already there.", "at_100_C": {"easiest direction": {"r²SCAN": -6.3, "PBEsol": -5.5, "RPBE": -4.0, "spread": 2.3}, "perfect crystal": {"r²SCAN": -11.0, "PBEsol": -8.6, "RPBE": -7.1, "spread": 3.9}}, "at_400_C": {"easiest direction": {"r²SCAN": 2.5, "PBEsol": 3.0, "RPBE": 3.8, "spread": 1.3}, "perfect crystal": {"r²SCAN": -0.1, "PBEsol": 1.2, "RPBE": 2.1, "spread": 2.2}}}}, "structures": {"of": "Nb in place of Al, with one Al vacancy, at the boundary, relaxed in r²SCAN", "cell_A": [[6.8402, -4.8015, 0.0], [1.689, 9.603, 0.0], [0.0, 0.0, 28.1067]], "boundary_at_z_A": 14.05, "symbols": "Cu Cu Cu Cu Cu Cu Cu Cu Al Al Al Al Al Al Al Al Al Al Al Al Al Al Al Al Cu Cu Cu Cu Cu Cu Cu Cu Cu Cu Cu Cu Cu Cu Cu Cu Cu Cu Cu Cu Cu Cu Cu Cu Cu Cu Cu Cu Cu Cu Cu Cu Cu Cu Cu Cu Cu Cu Cu Cu Al Al Al Al Al Al Al Al Al Al Al Al Al Al Al Al Al Al Al Al Al Al Al Al Al Al Al Al Al Al Al Al Al Al Al Al Al Al Al Al Al Al Al Al Al Al Al Al Al Al Al Al Al Al Al Al Al Al Al Al Al Al Al Al Al Al Al Al Al Al Al Al Al Al Al Al Al Al Nb", "lowest_form_A": [[1.46, 2.08, 0.71], [7.63, 3.55, 1.82], [1.59, 2.34, 26.37], [3.09, 0.71, 27.65], [2.31, 6.88, 0.71], [8.48, 8.35, 1.82], [2.43, 7.14, 26.37], [3.93, 5.51, 27.65], [5.3, 4.05, 1.02], [6.82, 1.18, 1.32], [2.38, 4.43, 1.5], [3.8, 1.88, 1.7], [5.43, 0.67, 26.75], [0.71, 0.08, 27.03], [3.82, 3.08, 27.09], [7.02, 2.82, 27.39], [6.14, 8.85, 1.02], [7.67, 5.98, 1.32], [3.22, 9.23, 1.5], [4.64, 6.68, 1.7], [6.27, 5.47, 26.75], [1.55, 4.88, 27.03], [4.67, 7.88, 27.09], [7.87, 7.62, 27.39], [5.32, 0.27, 3.06], [3.79, 1.71, 4.26], [2.28, 3.14, 5.42], [8.47, 4.61, 6.57], [6.11, 1.25, 7.73], [4.62, 2.73, 8.95], [3.12, 4.17, 10.12], [0.74, 0.73, 11.27], [6.57, 2.15, 12.51], [5.29, 4.04, 13.59], [7.13, 3.01, 14.8], [1.0, 1.45, 15.82], [3.24, 4.69, 17.14], [4.76, 3.18, 18.3], [6.28, 1.72, 19.44], [0.08, 0.23, 20.58], [2.42, 3.54, 21.78], [3.92, 2.04, 22.94], [5.41, 0.58, 24.16], [7.75, 3.91, 25.31], [6.16, 5.07, 3.06], [4.64, 6.51, 4.24], [3.13, 7.96, 5.42], [9.31, 9.4, 6.58], [6.96, 6.06, 7.74], [5.44, 7.5, 8.88], [3.93, 8.94, 10.12], [1.55, 5.64, 11.24], [7.73, 7.11, 12.31], [6.3, 9.06, 13.43], [7.93, 7.73, 14.72], [1.79, 6.26, 15.9], [4.14, 9.49, 17.01], [5.63, 8.0, 18.21], [7.13, 6.53, 19.41], [0.92, 5.02, 20.6], [3.27, 8.35, 21.77], [4.77, 6.84, 22.94], [6.26, 5.38, 24.15], [8.6, 8.72, 25.31], [1.45, 2.02, 3.26], [3.83, 4.18, 3.68], [6.15, 2.58, 3.71], [8.47, 4.68, 4.02], [5.28, 0.14, 5.62], [7.62, 2.28, 5.94], [2.33, 0.68, 6.17], [4.63, 2.82, 6.4], [2.28, 3.05, 7.98], [3.76, 0.48, 8.56], [6.94, 3.57, 8.34], [0.77, 0.89, 8.73], [6.11, 1.16, 10.24], [0.97, 3.12, 10.6], [5.4, 3.84, 11.07], [3.0, 4.09, 12.68], [7.63, 4.58, 12.86], [1.42, 1.94, 13.31], [3.36, 0.99, 14.84], [1.74, 3.81, 15.34], [6.2, 0.68, 15.29], [4.78, 3.08, 15.82], [7.14, 2.94, 17.35], [4.79, 0.72, 17.61], [2.44, 2.34, 17.72], [0.14, 0.27, 18.0], [3.26, 4.71, 19.67], [0.94, 2.56, 19.95], [6.26, 4.19, 20.08], [3.92, 2.01, 20.39], [6.27, 1.75, 22.01], [4.77, 4.37, 22.33], [1.58, 1.21, 22.38], [7.76, 3.88, 22.73], [2.41, 3.53, 24.33], [7.75, 1.44, 24.6], [5.38, 3.05, 24.81], [3.08, 0.83, 25.07], [2.29, 6.82, 3.27], [4.68, 8.99, 3.69], [6.99, 7.39, 3.72], [9.32, 9.47, 4.02], [6.12, 4.95, 5.61], [8.47, 7.08, 5.94], [3.13, 5.48, 6.06], [5.49, 7.64, 6.36], [3.1, 7.84, 7.96], [4.61, 5.18, 8.28], [7.82, 8.37, 8.39], [1.62, 5.71, 8.71], [6.93, 5.93, 10.26], [1.56, 8.04, 10.58], [3.93, 6.49, 10.76], [6.3, 8.59, 10.95], [3.91, 8.83, 12.66], [8.71, 9.31, 12.88], [5.51, 6.52, 13.02], [2.14, 6.73, 13.36], [4.06, 5.64, 15.05], [2.64, 8.61, 15.24], [7.09, 5.39, 15.49], [5.58, 7.89, 15.63], [7.97, 7.72, 17.25], [5.57, 5.52, 17.68], [3.26, 7.2, 17.72], [0.92, 5.04, 18.03], [4.11, 9.49, 19.62], [1.78, 7.36, 19.97], [7.1, 8.99, 20.07], [4.78, 6.84, 20.36], [7.11, 6.55, 21.99], [5.62, 9.17, 22.33], [2.43, 6.02, 22.39], [8.6, 8.68, 22.74], [3.26, 8.33, 24.32], [8.6, 6.24, 24.6], [6.22, 7.86, 24.8], [3.93, 5.64, 25.07], [3.64, 1.53, 11.56]], "top_of_the_easiest_route_A": [[1.46, 2.08, 0.71], [7.63, 3.55, 1.82], [1.59, 2.34, 26.37], [3.09, 0.71, 27.65], [2.31, 6.88, 0.71], [8.48, 8.35, 1.82], [2.43, 7.14, 26.37], [3.93, 5.51, 27.65], [5.3, 4.05, 1.02], [6.82, 1.18, 1.32], [2.38, 4.43, 1.5], [3.8, 1.88, 1.7], [5.43, 0.67, 26.75], [0.71, 0.08, 27.03], [3.82, 3.08, 27.09], [7.02, 2.82, 27.39], [6.14, 8.85, 1.02], [7.67, 5.98, 1.32], [3.22, 9.23, 1.5], [4.64, 6.68, 1.7], [6.27, 5.47, 26.75], [1.55, 4.88, 27.03], [4.67, 7.88, 27.09], [7.87, 7.62, 27.39], [5.32, 0.3, 3.06], [3.8, 1.77, 4.25], [2.29, 3.23, 5.41], [8.46, 4.73, 6.56], [6.15, 1.39, 7.74], [4.64, 2.83, 8.93], [3.18, 4.3, 10.11], [0.7, 1.12, 11.11], [7.03, 2.54, 12.3], [5.56, 4.15, 13.57], [7.08, 2.56, 14.73], [1.0, 1.08, 15.8], [3.2, 4.4, 17.05], [4.75, 2.99, 18.32], [6.26, 1.52, 19.46], [0.07, 0.04, 20.62], [2.4, 3.4, 21.78], [3.91, 1.94, 22.96], [5.4, 0.51, 24.16], [7.76, 3.88, 25.31], [6.16, 5.11, 3.06], [4.64, 6.58, 4.25], [3.12, 8.04, 5.42], [9.33, 9.53, 6.56], [6.94, 6.22, 7.73], [5.46, 7.73, 8.92], [3.92, 9.16, 10.14], [1.74, 5.81, 11.28], [7.88, 7.43, 12.33], [6.46, 8.92, 13.74], [7.97, 7.33, 14.76], [1.73, 5.87, 15.82], [4.08, 9.2, 17.17], [5.62, 7.75, 18.32], [7.12, 6.3, 19.46], [0.91, 4.86, 20.61], [3.26, 8.19, 21.79], [4.76, 6.74, 22.97], [6.24, 5.31, 24.17], [8.6, 8.68, 25.31], [1.46, 2.06, 3.27], [3.84, 4.24, 3.68], [6.15, 2.62, 3.7], [8.47, 4.73, 4.01], [5.3, 0.24, 5.62], [7.62, 2.4, 5.93], [2.3, 0.77, 6.08], [4.64, 2.91, 6.37], [2.3, 3.19, 7.97], [3.78, 0.55, 8.31], [6.94, 3.72, 8.32], [0.77, 1.08, 8.64], [6.14, 1.26, 10.31], [0.8, 3.56, 10.55], [3.15, 1.84, 10.78], [5.54, 4.04, 11.01], [3.14, 4.12, 12.65], [7.96, 4.88, 13.04], [4.79, 1.74, 13.1], [3.54, 0.81, 15.38], [1.94, 3.28, 15.02], [6.26, 0.16, 15.67], [4.9, 3.06, 15.8], [7.14, 2.64, 17.31], [4.69, 0.5, 17.83], [2.38, 2.12, 17.74], [0.09, -0.04, 18.06], [3.25, 4.53, 19.64], [0.91, 2.37, 19.98], [6.25, 3.99, 20.12], [3.9, 1.85, 20.42], [6.26, 1.62, 22.02], [4.75, 4.27, 22.35], [1.58, 1.07, 22.41], [7.75, 3.75, 22.77], [2.42, 3.48, 24.31], [7.74, 1.39, 24.6], [5.37, 2.98, 24.82], [3.07, 0.79, 25.09], [2.3, 6.86, 3.26], [4.68, 9.04, 3.69], [6.99, 7.42, 3.71], [9.32, 9.52, 4.0], [6.12, 5.05, 5.62], [8.48, 7.2, 5.94], [3.15, 5.57, 6.07], [5.47, 7.74, 6.36], [3.12, 8.0, 7.98], [4.64, 5.33, 8.29], [7.79, 8.54, 8.34], [1.65, 5.83, 8.71], [6.94, 6.26, 10.29], [1.63, 8.31, 10.52], [4.09, 6.64, 10.69], [6.11, 8.91, 11.25], [8.89, 9.68, 13.16], [5.61, 6.65, 13.05], [2.77, 7.29, 12.97], [4.06, 5.58, 15.0], [2.63, 8.28, 15.35], [7.04, 5.03, 15.59], [5.62, 7.64, 15.78], [7.99, 7.37, 17.3], [5.54, 5.29, 17.73], [3.24, 6.87, 17.71], [0.92, 4.76, 18.06], [4.11, 9.3, 19.69], [1.77, 7.17, 19.97], [7.1, 8.77, 20.14], [4.76, 6.63, 20.42], [7.11, 6.41, 22.02], [5.6, 9.07, 22.36], [2.42, 5.87, 22.41], [8.59, 8.56, 22.76], [3.27, 8.28, 24.32], [8.59, 6.19, 24.6], [6.21, 7.79, 24.82], [3.91, 5.59, 25.09], [2.28, 0.43, 13.08]]}, "run_times": ["search for forms and paths on the learned potential PET-MAD (143 atoms): 2,645 s on 16 vCPUs (AMD EPYC).", "r²SCAN relaxations of forms, paths and saddles in the DFT code, 14 runs (143 atoms): 13 to 72 s each on one H100.", "force constants on the learned potential PET-MAD, from which DFT's optimiser starts, 11 runs (143 atoms): 38 to 184 s each on 8 vCPUs (AMD EPYC, Intel Xeon).", "search for forms and paths on the learned potential PET-MAD, 15 runs (95 to 143 atoms): 3 to 849 s each on 8 vCPUs (AMD EPYC, Intel Xeon).", "r²SCAN single point, with a search for lower electronic states, in the DFT code, 12 runs (95 to 143 atoms): 19 to 47 s each on one H100.", "PBEsol stresses of the perfect crystal, for its lattice, in the DFT code (6 atoms): 51 s on 16 vCPUs (AMD EPYC).", "PBEsol single point, with a search for lower electronic states, in the DFT code, 6 runs (95 to 143 atoms): 17 to 25 s each on one H100.", "RPBE stresses of the perfect crystal, for its lattice, in the DFT code (6 atoms): 49 s on 16 vCPUs (AMD EPYC).", "RPBE single point, with a search for lower electronic states, in the DFT code, 6 runs (95 to 143 atoms): 17 to 32 s each on one H100.", "r²SCAN single point, with a search for lower electronic states, in the DFT code (144 atoms): 30 s on one H200.", "PBEsol single point, with a search for lower electronic states, in the DFT code (144 atoms): 15 s on one H200.", "RPBE single point, with a search for lower electronic states, in the DFT code (144 atoms): 20 s on one H200.", "r²SCAN relaxations of forms, paths and saddles in the DFT code, 16 runs (95 atoms): 160 to 1,466 s each on 8 vCPUs (AMD EPYC 9755).", "r²SCAN single point, with a search for lower electronic states, in the DFT code (96 atoms): 247 s on 8 vCPUs (AMD EPYC).", "PBEsol single point, with a search for lower electronic states, in the DFT code (96 atoms): 120 s on 8 vCPUs (AMD EPYC).", "RPBE single point, with a search for lower electronic states, in the DFT code (96 atoms): 129 s on 8 vCPUs (AMD EPYC)."]}